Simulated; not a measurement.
{"formula": "K3Tl2US6", "space_group": "P-1", "property": "magnetic ground state among collinear orders", "method": {"name": "r²SCAN+rVV10", "program": "dft", "known_error": "On compounds of Ce, Yb and the actinides in our tests, it told rightly whether a magnet has a net moment or is an antiferromagnet in 29 of 41, and gave moments to 30 of 43 that have no magnetic order. Its competing phases and elements may have used any of our builds. Put on one zero, their energies agreed within 0.13 meV per atom in nine of ten, but about one magnetic run in fifty ended in another state."}, "notes": ["The moments are spins alone, and a site's is that within a sphere whose radius is about 0.4 of its atom's shortest bond.", "A label such as Tl2 counts that element's sites, in the structure's order.", "The values with spin–orbit coupling rest on a further run, with no atom moved and the spins started along c. All the others leave it out. A small change in an actinide's spin doesn't show that the coupling matters little.", "A partly filled 5f shell has several states in r²SCAN, and a calculation can end in one that is up to 0.1 eV per atom above the lowest, with another gap and another ranking of the magnetic orders. An order of the 5f electrons can distort a crystal far more here than it really does: in our tests it strained a cubic one by 3.5%.", "The moments on uranium are the spins alone, without the orbital moment, which opposes the spin and is usually as large or larger. The real moments on uranium, and their order, may be quite different, or they may vanish.", "r²SCAN puts the filled 5f levels of uranium too high and the empty ones too low, so the real gap may be much wider than r²SCAN's."], "caution": "Some of these results are doubtful; see the notes after them.", "values": {"magnetic_order": "antiferromagnetic", "kind_of_order_is_decided_in_this_method": false, "net_moment_μB_per_formula_unit": 0.0, "site_moments_μB": {"Tl2": [0.14, -0.14], "U": [0.64, -0.64], "S3": [0.03, -0.03], "S4": [0.04, -0.04], "S2": [0.06, -0.06]}, "with_spin_orbit": {"sizes_of_spin_moments_μB": {"U": 0.51}}, "without_it_on_the_same_k_points": {"sizes_of_spin_moments_μB": {"U": 0.64}}, "list_of_orders_from_another_structure_or_filling": [{"order": "parallel spins", "energy_meV_per_magnetic_atom": 0}, {"order": "spins opposed in none of the U–U pairs at 7.28 Å, none at 7.32 Å and all at 7.46 Å", "energy_meV_per_magnetic_atom": 0.2}, {"order": "the ground state's order (spins opposed in 1/4 of the U–U pairs at 7.28 Å, half at 7.32 Å and all at 7.46 Å)", "energy_meV_per_magnetic_atom": 10.8}, {"order": "spins opposed in all of the U–U pairs at 7.28 Å, none at 7.32 Å and all at 7.46 Å (0.2 μB on U)", "energy_meV_per_magnetic_atom": 26}]}, "structure": {"cell": {"a": 7.243, "b": 7.46, "c": 12.74, "alpha": 73.49, "beta": 89.88, "gamma": 81.18}, "sites": [["K", "1a", 0, 0, 0], ["K", "1f", 0.5, 0, 0.5], ["K", "2i", 0.0119, 0.9926, 0.6546], ["K", "2i", 0.4706, 0.9873, 0.8355], ["Tl", "2i", 0.2438, 0.4969, 0.9219], ["Tl", "2i", 0.2519, 0.4928, 0.5858], ["U", "2i", 0.255, 0.5106, 0.2583], ["S", "2i", 0.0773, 0.2853, 0.7739], ["S", "2i", 0.1341, 0.3014, 0.4432], ["S", "2i", 0.1572, 0.2896, 0.1588], ["S", "2i", 0.3601, 0.7192, 0.0804], ["S", "2i", 0.3719, 0.7166, 0.3729], ["S", "2i", 0.411, 0.6964, 0.7036]], "relaxed_in": "r²SCAN+rVV10", "starting_structure": "a calculated one from the Alexandria database"}, "ground_state": {"method": "r²SCAN+rVV10", "program": "dft", "energy_above_hull_meV_per_atom": 50}, "notes_on_the_results": {"notes": ["The lowest orders lie so close that the rougher and the final runs rank them differently, so the kind of order isn't decided.", "By their coarse meshes of k-points, the list's energies can be several meV off.", "The runs in the list of orders had another structure, spin state or filling of the orbitals than the ground state, so their energies don't measure the coupling of its spins.", "The crystal's relaxation began in space group C2/m with 12 atoms in the primitive cell, and didn't keep that symmetry.", "Spins are parallel out to 7.24 Å, and opposed in all of the U–U pairs at 7.46 Å and in all at 7.50 Å. The spins form (011) layers 3.3 to 3.8 Å apart, two up and two down. With its spins parallel, the net moment is 1.00 μB per formula unit, which counts the spin outside the spheres too.", "This is the lowest state found from eight collinear starts. The list's distances and energies, per U, are from rougher runs with fewer k-points, on the structure to which parallel spins first relaxed. With the two compared states relaxed and with the full k-points, this state lies 1.1 meV per U below parallel spins. The list leaves out further states, from +26 up.", "This order ends lower than in the list, after a relaxation that shifts atoms by up to 0.26 Å.", "Parallel spins gain 80 meV per U by a distortion that changes the crystal's symmetry, to which an opposed order led, and the comparison allows for that. Much of that gain may come from another filling of the f orbitals, and not from the atoms' moves.", "The ground state's band edges weren't searched for again with spin–orbit coupling, so its gap with that may be too wide."]}}